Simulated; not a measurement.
{"formula": "BaPuO2N", "space_group": "P4/mmm", "property": "magnetic ordering temperature, exchange couplings and magnons", "method": {"name": "r²SCAN fit to collinear orders' energies, with a classical Monte Carlo", "program": "The DFT code and UppASD 6.0.2", "known_error": "Our tests had too few crystals with such spins to give its error."}, "notes": ["The couplings are from the energies of collinear orders, with the relaxed crystal held. 18 runs were made, in cells of up to 20 atoms. The k-meshes have 60 to 175 points. The order's distortion, which is averaged out of the structure, is left out of these runs too. It lowers the calculated order, so the model can understate that order's stability and its ordering temperature.", "The Curie–Weiss temperature is much rougher than an ordering temperature, and can have the wrong sign where couplings compete.", "With the same couplings, quantum spins S would have mean-field and Curie–Weiss temperatures (S + 1)/S times as large as these classical ones.", "The remaining notes are on the crystal's structure and ground state.", "A partly filled 5f shell has several states in r²SCAN, and a calculation can end in one that is up to 0.1 eV per atom above the lowest, with another gap and another ranking of the magnetic orders.", "r²SCAN puts the filled 5f levels of plutonium too high and the empty ones too low, so the real gap may be much wider than r²SCAN's, as it was by 1.5 to 2 eV in our tests of three dioxides.", "The ground state's two gaps alone don't show whether spin–orbit coupling has inverted the bands.", "With spin–orbit coupling a gap in r²SCAN is usually too narrow, unless the bands are inverted, so it needn't be nearer the real one than the gap without.", "r²SCAN can choose the wrong magnetic order, or give one to a crystal that really has none."], "caution": "Some of these results are doubtful; see the notes after them.", "structure": {"cell": {"a": 4.426, "c": 4.173}, "sites": [["Ba", "1a", 0, 0, 0], ["Pu", "1d", 0.5, 0.5, 0.5], ["O", "2e", 0, 0.5, 0.5], ["N", "1c", 0.5, 0.5, 0]], "relaxed_in": "r²SCAN", "starting_structure": "a calculated one from the Alexandria database"}, "values": {"curie_temperature_K": null}, "ground_state": {"method": "r²SCAN", "program": "dft", "energy_above_hull_meV_per_atom": 51, "magnetic_order": "ferrimagnetic"}, "notes_on_the_results": {"notes": ["The fit is too poor for any of the figures below to be given as a value. Such a misfit comes from couplings of more than two spins, from orbitals that are filled differently in different orders, or from longer couplings than could be fitted.", "They are fitted to E = −Σ J e·e over pairs of unit vectors, so a positive J favours parallel spins. There are 6 couplings, out to 8.3 Å, which take in those of longer bonds. Of the couplings, 5 are too small to tell from none, and taken as none. The fit misses the energies by 39 meV per spin, where those energies span 130 meV per spin. The spins are Pu 3.0 μB, by the orders' net moments. Spin–orbit coupling is left out, and the functional describes the f moments of Pu badly, so what follows may be far from the truth.", "The chief couplings in meV, each with the first atom's number of such neighbours and how their spins lie: Pu–Pu −17.1 (2 at 4.17 Å, opposed).", "All of one atom's couplings add up to: Pu +34.2 meV. In such a sum each counts as positive where it favours this order. In the model, parallel spins lie 34 meV per spin above this order, with the structure held.", "In the model this order is stable against every small turn, so no spiral, canting or other order lies lower.", "In a classical Monte Carlo (UppASD) it orders at 4.2 K, against 132 K in mean field. Its couplings of over a twentieth of the strongest join the spins only into chains. The Monte Carlo's figure then rests on what little holds the order together, and on the shape of the sample that was simulated, so it isn't given as a value. Whether and where the real crystal orders would also depend on quantum fluctuations and on the anisotropy, which is left out. The Curie–Weiss temperature is −132 K for these classical spins.", "Magnons, by UppASD's linear spin-wave theory without anisotropy: their band is 23 meV wide, and long waves travel at 14 km/s in the fastest direction. The long waves' speed in the slowest direction couldn't be settled.", "The remaining notes are on the crystal's structure and ground state.", "The ground state's moments on plutonium are the spins alone, without the orbital moments that spin–orbit coupling brings. The real moments on plutonium, and their order, may be quite different, or they may vanish.", "In its magnetic order, a distortion strains the crystal by up to 0.4% and shifts atoms by up to 0.06 Å, which is averaged out in the structure that is given."]}, "run_times": {"this_property": ["r²SCAN single point, 18 runs (spin-polarised): from 43 s (10 atoms, 175 k-points) to 18 min (20 atoms, 64 k-points) on 4 vCPUs (Intel Xeon), summing to 48 min.", "UppASD, classical Heisenberg Monte Carlo temperature scan with the model's ground state and spin waves (2 spins and 2 couplings per cell, supercells of some thousands of spins): 29 s on 16 vCPUs (AMD EPYC).", "Together these used 3.3 vCPU-hours."]}}